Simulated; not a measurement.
{"step": "cyclo[C(CHC)CCHCHCH]* → cyclo[C(CH)CCHCHCH]* + C*", "face": "Ni₂Al₃(10-11)", "about": "Part of a network of reactions for the thermal atomic layer deposition of Ni2Al3 on itself. The slab was cut from the crystal at rev-vdW-DF2's lattice (a = 4.023, c = 4.895 Å), and is 8.5 Å thick, with its lowest 56% of atoms held and Al outermost. In rev-vdW-DF2 it had the lowest surface energy of 27 endings of 9 low-index faces that aren't polar, each in its smallest cell, at chemical potentials midway between those of the film's equilibria with its two neighbouring solids. In rev-vdW-DF2's tests of this slab with Cl, CO and an adatom, a finer k-mesh than the energies' moved an energy of adsorption by up to 0.01 eV (0.9%), a wider cell (where the site was the same) by 0.01 eV (0.9%), and more held layers by 0.04 eV (2.9%), where the percentages are of those energies' mean size.", "method": "Plane-wave PAW DFT in our DFT code. rev-vdW-DF2 made the structures and vibrations, from starts that learned potentials proposed, and r²SCAN+rVV10, optB88-vdW and RPBE are single points on those structures. optB88-vdW is close kin to rev-vdW-DF2, so their agreement shows little, and RPBE has no dispersion, so it binds large fragments too weakly. A star marks what is adsorbed. Each fragment is alone in its cell on a clean face, where a film that grows is crowded and rough. Energies are electronic, with no zero-point energy unless they say so. The slab is Al60Ni30, with its lowest 50 atoms held, in a cell of 1.21 nm² by 27.5 Å, with a dipole correction. Its k-mesh is 2×2 shifted for structures and 3×3 for energies, which are extrapolated from a Gaussian smearing of 0.2 eV. Each energy had a search for lower electronic states. rev-vdW-DF2's also tested for a magnet, and the other methods have spin only where it found one. Wavenumbers are with the slab held still, so by the reduced mass the stretch of a bond to one of its atoms is too low, by up to about half where that atom is much the lighter. Reactants and products are each at their lowest found, and apart, from runs that aren't among those timed here. Atoms count as bonded within 1.22 times the sum of their covalent radii plus 0.1 Å, and hollows of different stacking aren't told apart.", "search": "The learned potential PET-MAD began 18 scans and 40 guesses with the bonds half made, and refined the lowest, which it also tried at 24 other places. Another learned potential climbed from 32 copies of the lowest tops. DFT tried 3 of the lowest paths, and a lower one may exist. Moves between sites and conformers are taken to be faster than the step. One calculator jumped between all these structures, which is the likely cause of any warning on its trajectory's energy.", "known_errors": ["Against 15 barriers of small molecules on Ru, Rh, Ir and NiAl, derived from measurements (three are those of functionals that match molecular beams, one of them RPBE), the mean absolute error was 0.41 eV (46% of the mean size) in rev-vdW-DF2, 0.50 (55%) in r²SCAN+rVV10, 0.35 (39%) in optB88-vdW and 0.16 (18%) in RPBE. On average rev-vdW-DF2 put the 7 from the gas 0.56 eV (77%) too low, the 5 splittings on the surface 0.29 eV (31%) too low and the 3 recombinations 0.28 eV (22%) too high. In rev-vdW-DF2, 29 differences between them of over 0.2 eV (0.87 on average) were 58% off, and 86% had the right sign. So rev-vdW-DF2 missed our pass mark (0.2 eV and 25%, with differences under 50% off and 85% right in sign). RPBE met it. Trends between faces are barely tested. No measured case had a halogen, a precursor or a large ligand, or was on Mo or a silicide.", "A random 162 steps were searched again on PET-MAD alone, about three times as hard and from another seed. In rev-vdW-DF2 its top was over 0.1 eV lower (about 14% of a typical barrier) in 24, and that much higher in 11. Only 10 of the lower ones were converged saddles that lead to the products, and those were at most 0.5 eV lower.", "As a test of the program alone, VASP made r²SCAN+rVV10 single points on the same structures for 1099 steps of smaller fragments without spin. Its barriers differed from our DFT code's by a mean 0.004 eV (0.6% of their mean size), and by at most 0.03."], "outcome": "The top is a saddle that was converged on DFT's forces, with a negative curvature along its mode. DFT relaxations from its two sides gave the structures before and after it. Those could stop at 0.05 eV/Å, so either may be a shelf and no true minimum.", "top_above_the_reactants_eV": {"rev-vdW-DF2": 1.16, "r²SCAN+rVV10": 1.19, "optB88-vdW": 1.07, "RPBE": 1.08, "range": "0.12 eV, 11% of their mean size (0.12 eV without RPBE)"}, "reaction_energy_eV": {"rev-vdW-DF2": -0.11, "r²SCAN+rVV10": -0.24, "optB88-vdW": -0.22, "RPBE": -0.15, "range": "0.13 eV, 72% of their mean size (0.13 eV without RPBE)", "signs": "agree"}, "rates": {"about": "By transition-state theory, at kT/h over the highest in free energy of the top and the two sides, with no tunnelling, diffusion or count of equivalent paths. Where two fragments meet, a constant is per site, and is to be multiplied by both coverages. The adsorbate's atoms vibrate harmonically on a rigid slab, with imaginary modes and those under 50 cm⁻¹ raised to that, which understates the entropy of what is loosely bound.", "°C": [200, 300, 400], "forward": {"rev-vdW-DF2_zero_point_change_to_the_top_eV": -0.05, "rev-vdW-DF2_prefactor_over_the_top_at_300_°C_per_s": "7.8e+12", "log10_rate_constant_per_s": {"rev-vdW-DF2": [1.0, 3.1, 4.6], "r²SCAN+rVV10": [0.7, 2.9, 4.4], "optB88-vdW": [2.0, 3.9, 5.3], "RPBE": [1.9, 3.8, 5.2], "range": [1.3, 1.0, 0.9], "range_without_RPBE": [1.3, 1.0, 0.9]}}, "backward": {"rev-vdW-DF2_zero_point_change_to_the_top_eV": -0.02, "rev-vdW-DF2_prefactor_over_the_top_at_300_°C_per_s": "6.9e+12", "log10_rate_constant_per_s": {"rev-vdW-DF2": [-0.5, 1.9, 3.5], "r²SCAN+rVV10": [-2.2, 0.5, 2.4], "optB88-vdW": [-0.8, 1.6, 3.3], "RPBE": [-0.1, 2.2, 3.8], "range": [2.1, 1.7, 1.4], "range_without_RPBE": [1.7, 1.4, 1.1]}}}, "in_rev-vdW-DF2": {"apart": {"cyclo[C(CHC)CCHCHCH]*": "C to 4 Al; C to 1 Al (×2); C to 2 Al", "cyclo[C(CH)CCHCHCH]*": "C to 2 Al (×2)", "C*": "C to 4 Al"}, "along_the_path": {"before": {"eV_against_the_top_on_the_structures_mesh": -0.76, "parting_C1–C2_Å": 1.51, "bonded": "C to 4 Al; C to 1 Al (×2); C to 2 Al"}, "top": {"eV_against_the_top_on_the_structures_mesh": 0.0, "parting_C1–C2_Å": 2.25, "bonded": "C to 4 Al; C to 1 Al (×2); C to 2 Al"}, "after": {"eV_against_the_top_on_the_structures_mesh": -0.18, "parting_C1–C2_Å": 2.87, "bonded": "C to 4 Al; C to 1 Al; C to 2 Al"}}, "at_the_top": {"bonds_to_the_slab_Å": {"C1–Al(s)": [1.97, 2.0, 2.0, 2.07], "C2–Al(s)": [1.96], "C5–Al(s)": [2.01, 2.25], "C6–Al(s)": [2.34]}, "own_bonds_Å": {"C2–C4": 1.42, "C4–C5": 1.46, "C5–C6": 1.44, "C6–C8": 1.43, "C4–C10": 1.43, "C8–C10": 1.39}, "bader_charge_e": -4.41, "bader_charges_e": {"C1": -2.54, "C2": -0.59, "C4": -0.05, "C5": -0.91, "C6": -0.3, "C8": -0.06, "C10": -0.06}, "work_function_eV": {"clean": 3.87, "with_it": 4.24}, "largest_move_of_a_slab_atom_Å": 0.43, "wavenumbers_cm-1": "156i 69 105 178 234 299 325 376 541 558 574 595 647 679 728 760 810 822 873 957 1038 1049 1068 1110 1244 1277 1303 1402 1437 3035 3044 3100 3121", "structure_Å": "C1 0.00 0.00 0.72; C2 -0.55 -1.69 2.09; H3 -0.92 -0.98 2.85; C4 0.52 -2.55 2.47; C5 0.77 -3.82 1.80; C6 1.97 -4.33 2.40; H7 2.33 -5.36 2.30; C8 2.41 -3.43 3.42; H9 3.29 -3.56 4.04; C10 1.52 -2.36 3.47; H11 1.60 -1.49 4.12; Al(s) 1.52 -1.00 -0.11; Al(s) -1.61 0.91 -0.04; Al(s) 0.95 1.60 0.08; Al(s) -1.10 -1.68 0.21; Al(s) -0.30 -4.51 0.24; Al(s) 2.34 -3.67 0.19"}}, "run_times": ["a search for a fragment's poses with the learned potential PET-MAD (101 atoms): 930 s on 16 vCPUs (Intel Xeon).", "a search for a step's saddles with the learned potential PET-MAD (101 atoms): 646 s on 16 vCPUs (Intel Xeon).", "rev-vdW-DF2 search for a saddle and its ends in our DFT code, with the learned potential PET-MAD choosing the steps (101 atoms): 1,314 s on 16 vCPUs (Intel Xeon).", "rev-vdW-DF2 relaxation of a slab in our DFT code (90 atoms): 31 s on 16 vCPUs (AMD EPYC).", "rev-vdW-DF2 single point on a slab in our DFT code, with a search for lower electronic states, 3 runs (90 to 101 atoms): 22 to 587 s each on 16 vCPUs (AMD EPYC, Intel Xeon).", "r²SCAN+rVV10 single point on a slab in our DFT code, with a search for lower electronic states, 2 runs (90 to 101 atoms): 209 to 297 s each on 16 vCPUs (Intel Xeon).", "optB88-vdW single point on a slab in our DFT code, with a search for lower electronic states, 2 runs (90 to 101 atoms): 54 to 123 s each on 16 vCPUs (AMD EPYC, Intel Xeon).", "RPBE single point on a slab in our DFT code, with a search for lower electronic states, 2 runs (90 to 101 atoms): 157 to 205 s each on 16 vCPUs (Intel Xeon).", "searches for saddles and their ends with a learned potential, and not DFT (101 atoms): 13 s on one shared H100.", "rev-vdW-DF2 force constants of an adsorbate by finite differences in our DFT code, 2 runs (101 atoms): 1,043 to 1,505 s each on 16 vCPUs (AMD EPYC, Intel Xeon)."]}